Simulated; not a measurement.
{"formula": "Sr13Y6F43", "space_group": "R3", "property": "refractive index and optical absorption", "method": {"name": "r²SCAN by independent particles, moved to HSE06's gap, without excitons, local fields, phonons or spin–orbit coupling", "program": "dft", "known_error": "We have no test on magnets, and in our tests on 54 other crystals with direct gaps over 1.2 eV, it missed the refractive index measured below the gap by 3% on average."}, "notes": ["In a magnet one shift for all transitions is crude, and those within an ion's own shell, which colour many such crystals, are missing.", "The onsets share the error of HSE06's gap. We have no test on such magnets, and in our tests on 44 magnetic insulators of 3d metals HSE06 missed the measured gap by 0.7 eV on average.", "Coordinates of k are in the reciprocal axes of the conventional cell.", "The remaining notes are on the crystal's structure and ground state.", "r²SCAN can choose the wrong magnetic order, or give one to a crystal that really has none."], "caution": "The crystal's structure or ground state is in some doubt; see the notes after the results.", "structure": {"cell": {"a": 17.498, "c": 9.975}, "sites": [["Sr", "3a", 0, 0, 0], ["Sr", "9b", 0.0323, 0.765, 0.3233], ["Sr", "9b", 0.0691, 0.5059, 0.6485], ["Sr", "9b", 0.0983, 0.399, 0.3056], ["Sr", "9b", 0.1728, 0.7694, 0.6467], ["Y", "9b", 0.0162, 0.8738, 0.6584], ["Y", "9b", 0.1398, 0.0158, 0.3057], ["F", "3a", 0, 0, 0.3846], ["F", "9b", 0.0139, 0.9017, 0.218], ["F", "9b", 0.0179, 0.8791, 0.8925], ["F", "9b", 0.0297, 0.7535, 0.5759], ["F", "9b", 0.0379, 0.7546, 0.0683], ["F", "9b", 0.0707, 0.5014, 0.8965], ["F", "9b", 0.0708, 0.518, 0.3991], ["F", "9b", 0.0798, 0.1859, 0.4763], ["F", "9b", 0.087, 0.3828, 0.5592], ["F", "9b", 0.0893, 0.3925, 0.0521], ["F", "9b", 0.1158, 0.014, 0.7244], ["F", "9b", 0.1454, 0.0185, 0.0711], ["F", "9b", 0.1674, 0.7646, 0.3997], ["F", "9b", 0.1854, 0.7793, 0.8976], ["F", "9b", 0.1855, 0.1089, 0.4806]], "relaxed_in": "r²SCAN", "starting_structure": "a guess, made by putting other elements into another crystal's structure, and relaxing or resizing it with learned potentials"}, "values": {"refractive_index_at_long_wavelengths": 1.62, "electronic_permittivity": 2.61, "refractive_index_at_589_nm": 1.77, "refractive_index_at_589_nm_by_polarisation": {"across c": 1.88, "along c": 1.65}, "birefringence_at_long_wavelengths": 0.077, "birefringence_at_589_nm": 0.228, "abbe_number": null, "onset_of_direct_absorption_at_1_per_μm_eV": 2.0, "onset_above_band_gap_eV": 0.76, "onset_of_direct_absorption_at_10_per_μm_eV": 2.01, "direct_absorption_at_589_nm_per_μm": 18, "efficiency_of_an_ideal_solar_cell_0.5_μm_thick_by_direct_absorption_percent": 9.8}, "ground_state": {"method": "r²SCAN", "program": "dft", "energy_above_hull_meV_per_atom": 14, "magnetic_order": "ferromagnetic", "kind_of_order_is_decided_in_this_method": false}, "notes_on_the_results": {"notes": ["Every transition is moved up by 0.46 eV, which makes the least direct gap 2.00 eV, as in HSE06. The band gap in HSE06 is 1.24 eV, and without a phonon or the flip of a spin nothing is absorbed between the two.", "The transition across r²SCAN's least direct gap, at the zone-boundary point k = (0.5, 0.5, 0), is weak: its Kane energy 2|p|²/m is 0.56 eV, as a mean over polarisations (0.84 across c and 0.00 along c). No transition at that point up to 3.0 eV higher has a mean Kane energy of 1 eV. But absorption is strong just above that gap, so the transition across the least direct gap doesn't describe the edge.", "The polarisations' onsets lie close together: their spread, from where one reaches 1 per μm to where all do, is 0.05 eV.", "Up to 9 eV, the mean ε₂, smoothed by 0.1 eV, has a peak of 2.3 at 2.1 eV.", "Light of 589 nm lies above the direct gap, so the index there is the real part of a complex one, which we haven't tested and which can change fast with the wavelength. The mean index doesn't rise from 656 nm to 486, where it is 1.91 and 1.43, so it has no Abbe number.", "Sunlight (AM1.5G) offers 38.1 mA/cm² above the band gap of 1.24 eV, of which a film 500 nm thick on a mirror, with no reflection at its front, absorbs 11.6 by direct transitions. With only the radiative loss of a perfect absorber with that gap, a film's efficiency would be 9.8%.", "The remaining notes are on the crystal's structure and ground state.", "The crystal's relaxation moved far from the starting structure.", "The magnetic order is undecided, since no order with opposed spins was tried.", "Where a spin is spread over several atoms, as here, the gap in r²SCAN was typically about half of HSE06's in our tests."]}, "run_times": {"this_property": ["HSE06 single point (62 atoms, 2×2×2 k-mesh, spin-polarised): 46 s on 32 vCPUs (AMD EPYC).", "r²SCAN single point with independent-particle optics (62 atoms, 54 k-points, 531 bands, k·p interpolation between the k-points, spin-polarised): 5.0 min on 16 vCPUs (AMD EPYC).", "r²SCAN single point with independent-particle optics (62 atoms, 54 k-points, 1 k-point for the optics, 183 empty bands, spin-polarised): 5.2 min on 16 vCPUs (AMD EPYC).", "Together these used 3.1 vCPU-hours."]}}